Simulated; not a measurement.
{"formula": "Rb2AsH", "space_group": "Cmcm", "property": "spin–orbit splittings at the band edges", "method": {"name": "r²SCAN with spin–orbit coupling", "program": "dft", "known_error": "In our tests on 11 semiconductors with no atom heavier than tellurium, r²SCAN's split-off energies were typically 5% under the measured ones (in Carrier and Wei, arXiv:cond-mat/0403409), while its gaps are usually too narrow, and its spin splittings have had only one test against measurement (Sakano et al., arXiv:1205.3005)."}, "notes": ["The bands, and so the gap, were made self-consistent with spin–orbit coupling, with no atom moved.", "The crystal has an inversion, which with time reversal keeps every level twofold, so no band's spins are split.", "Coordinates of k are in the reciprocal axes of the conventional cell.", "The remaining notes are on the crystal's structure and ground state.", "The gap in r²SCAN+rVV10 is typically 20 to 30% too narrow, by our tests."], "values": {"r²SCAN_gap_without_the_coupling_eV": 1.25, "r²SCAN_gap_with_the_coupling_eV": 1.25, "valence_top_at": "zone-boundary point k = (1, 0, 0)", "conduction_bottom_at": "Γ", "valence_spin_splitting_meV": 0, "valence_spin_splitting_coefficient_α_eV_Å": 0, "conduction_spin_splitting_meV": 0, "conduction_spin_splitting_coefficient_α_eV_Å": 0}, "structure": {"cell": {"a": 8.435, "b": 7.905, "c": 8.433}, "sites": [["Rb", "8e", 0.2493, 0, 0], ["As", "4c", 0, 0.2528, 0.25], ["H", "4c", 0, 0.0576, 0.25]], "relaxed_in": "r²SCAN+rVV10", "starting_structure": "a guess, made by putting other elements into another crystal's structure, and relaxing or resizing it with learned potentials"}, "ground_state": {"method": "r²SCAN+rVV10", "program": "dft", "energy_above_hull_meV_per_atom": 0, "magnetic_order": "none"}, "notes_on_the_results": {"notes": ["Without the coupling, the valence edge at the zone-boundary point k = (1, 0, 0) has three levels within 58 meV. With it, the second pair of levels there lies 13 meV lower than the first, and the third 109 meV lower. The closest fit to one threefold level has a split-off energy of 94 meV. That doesn't count as a value, since the fit misses one of the levels by 16 meV.", "Without the coupling, the conduction edge isn't a threefold level that lies clear of the other bands, so it gets no split-off energy."]}, "run_times": {"this_property": ["r²SCAN single point, 2 runs (8 atoms): 4 s (32 k-points) and 10 s (150 k-points) on 4 vCPUs.", "r²SCAN single point with band energies, 2 runs (8 atoms, 32 k-points): 7 s (bands at 8 k-points) and 14 s (bands at 58 k-points) on 4 vCPUs (Intel Xeon).", "r²SCAN+SOC single point with band energies (8 atoms, 32 k-points, with a search for the band edges over many further k-points): 5 s on 16 vCPUs (AMD EPYC).", "Together these used 3.7 vCPU-minutes."]}}